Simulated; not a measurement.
{"formula": "ScW2Mo3", "space_group": "P4/mmm", "property": "optical response and colour of a metal", "method": {"name": "r²SCAN", "program": "dft", "known_error": "In our tests on 21 metals, its reflectance near 633 nm missed the measured one by 4 percentage points in the median, but by 19 to 28 in copper, TiN and AuAl₂, and in an earlier test by 38 in VN."}, "notes": ["The spectrum is that of independent particles, without local fields or spin–orbit coupling. The free electrons' damping isn't calculated, but taken as 0.1 eV. The transitions between bands are smeared by 0.1 eV, and their lifetimes, which would smooth peaks and dips, are left out.", "A reflectance is a flat surface's at normal incidence, and the colour is that of its mirror reflection in daylight. They and ε are means over polarisations. The film is free-standing and has that mean ε, and the sunlight is AM1.5G. The sphere is far smaller than the wavelength, and a value for a range is a mean over photon energy.", "The lowest plasmon is taken as the first energy at which ε₁ rises through zero with an ε₂ under 2, or under 5 if that zero is sharp. The strongest peak of energy loss can lie far higher. Over 8 eV ε₁ often grazes zero, so the plasmon can be many eV wide, and another zero could have counted. Its energy hasn't been tested against measurement."], "values": {"unscreened_plasma_energy_of_free_electrons_eV": 5.3, "least_unscreened_plasma_energy_over_polarisations_eV": 3.71, "polarisation_of_plasmon_and_onset": "across c", "lowest_plasmon_eV": 10.89, "interband_onset_eV": null, "reflectance_percent": {"450 nm": 57, "550 nm": 61, "633 nm": 63, "650 nm": 63}, "permittivity_at_633_nm": {"ε1": -2.9, "ε2": 31}, "interband_ε2": {"0.5 eV": 66, "0.75 eV": 45, "1 eV": 68, "1.25 eV": 45, "1.5 eV": 37, "2 eV": 30, "3 eV": 18, "5 eV": 17}, "plasmonic_quality_−ε1/ε2_at_633_nm": 0.1, "colour_CIELAB": {"L*": 82, "a*": 0, "b*": 4, "C*": 4}, "sunlight_absorbed_by_an_opaque_piece_percent": 35, "daylight_through_a_10_nm_film_percent": 15, "width_of_hyperbolic_range_eV": 0.0, "absorption_of_a_small_sphere_in_water_um2_per_um3": {"400 to 700 nm": 11, "700 to 1350 nm": 3.2}, "mean_interband_ε2_from_800_to_2500_nm": 50}, "structure": {"cell": {"a": 3.172, "c": 9.848}, "sites": [["Sc", "1a", 0, 0, 0], ["W", "2g", 0, 0, 0.3375], ["Mo", "1d", 0.5, 0.5, 0.5], ["Mo", "2h", 0.5, 0.5, 0.1871]], "relaxed_in": "r²SCAN", "starting_structure": "a calculated one from the Alexandria database"}, "ground_state": {"method": "r²SCAN", "program": "dft", "energy_above_hull_meV_per_atom": 81, "magnetic_order": "none"}, "notes_on_the_results": {"notes": ["The free electrons' plasma energy is 5.30 eV (5.9 across c and 3.7 along c). The plasmon is given for light polarised across c, where the crystal conducts best. That polarisation's ε₁ first rises through zero at 0.80 eV, but with an ε₂ of 55 that is too damped to count as a plasmon. The lowest zero that is sharp, or has little loss, is the plasmon at 10.89 eV.", "Up to 8 eV, the mean ε₂ of the transitions between bands has a local peak of 68 at 1.0 eV. For light polarised across c, the ε₂ of the transitions between bands is already over 1 at 0.3 eV, the lowest energy that is looked at, so no onset is given. A clear window, in which it stays under 1 just above the plasmon, is looked for only where the plasmon lies under 5 eV.", "At 633 nm, by axis, ε is −7.3 + 28i across c and 5.9 + 36i along c. Depending on the polarisation, it reflects 64% across c and 60% along c, a contrast of 4 points.", "The absorption of a small sphere of it in water has no strong, clear peak between 0.5 and 5 eV, but rises to 32 μm² per μm³ by 5 eV. The sphere's plasmon needs ε₁ near −3.5 and a small ε₂.", "From 0.96 eV to 2.19 eV, ε₁ is negative for one polarisation and positive for another, and that is the widest of several such stretches. But to count as hyperbolic it has to be larger in size than ε₂ in both, and no such range is 0.05 eV wide. Within that stretch it comes nearest at 1.12 eV, where ε is −27 + 65i across c and 12 + 49i along c."]}, "run_times": {"this_property": ["r²SCAN single point with independent-particle optics (6 atoms, 588 k-points, 147-point k-mesh for the optics, 103 bands, k·p interpolation between the k-points): 44 s on 4 vCPUs (AMD EPYC)."]}}